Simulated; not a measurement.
{"formula": "C8H18N4O4", "space_group": "P2_1/c", "property": "relaxed structure and formation energy", "method": {"name": "r²SCAN+rVV10", "program": "dft", "known_error": "On molecular and organic crystals with hydrogen in our tests, none with a Hubbard U, it put 14 formation energies 0.1 eV per atom below their measured enthalpies, and made volumes 5% too small, on average. Its competing phases and elements may have used any of our builds. Put on one zero, their energies agreed within 0.13 meV per atom in nine of ten, but about one magnetic run in fifty ended in another state."}, "notes": ["The hull is built from a list of measured and predicted phases of these elements, in the same method. Most of those were relaxed by a learned potential and then loosely by DFT, which in a few left the potential's cell as it was.", "The formation energy leaves out zero-point energy, which matters with so much hydrogen.", "The cohesive energy is relative to free atoms, and not to free molecules.", "An organic compound can lie far above the hull and still keep, since its bonds change only over high barriers.", "The groups are judged by their atoms' distances, and leave out bonds to metals.", "A label such as C1 counts that element's sites, in the structure's order.", "The formation energy is relative to graphite, H₂ molecules, O₂ molecules and N₂ molecules.", "Our list of phases has no other structure of this formula, so none was compared.", "In a crystal of molecules, the gap in r²SCAN+rVV10 was typically 35 to 45% narrower than by G₀W₀ in our tests."], "values": {"formation_energy_eV_per_atom": -0.118, "energy_above_hull_meV_per_atom": 417, "cohesive_energy_eV_per_atom": 4.07, "band_gap_eV": 3.09, "gap_is_direct": true, "least_direct_gap_eV": 3.09, "density_g_per_cm3": 1.46, "volume_Å3_per_atom": 7.83, "magnetic_order": "none", "covalent_groups_of_non_metals_per_formula_unit": {"C8H18N4O4": 1}, "dimensions_of_bonding": 0, "is_polar": false, "nearest_neighbours_Å": {"C–H": 1.09, "O–N": 1.23, "N–N": 1.31, "C–N": 1.48}, "neighbours": {"C1": "1 N at 1.48 Å and 3 C (2 at 1.53 and 1 at 1.59 Å)", "C2 and C3": "3 H at 1.09 Å and 1 C at 1.53 Å", "C4": "3 H at 1.09 Å and 1 O at 1.45 Å", "H1, H2, H3, H4, H5, H6, H7, H8 and H9": "1 C at 1.09 Å", "O1": "1 N at 1.23 Å", "O2": "1 N at 1.39 Å and 1 C at 1.45 Å (N–O–C 112°)", "N1": "1 O at 1.23 Å and 1 N at 1.31 Å (O–N–N 116°)", "N2": "1 N at 1.31 Å, 1 O at 1.39 Å and 1 C at 1.48 Å"}, "lowest_mixture_of_other_formulas": [{"formula": "NH3·H2O", "space_group": "Pbca", "share_of_atoms": 0.618, "formation_energy_eV_per_atom": -0.675}, {"formula": "C", "share_of_atoms": 0.221}, {"formula": "NH4CH2O2N", "space_group": "Ibam", "share_of_atoms": 0.162, "formation_energy_eV_per_atom": -0.731, "structure_is_from": "the Materials Project"}], "energy_above_that_mixture_meV_per_atom": 417}, "structure": {"cell": {"a": 6.172, "b": 13.269, "c": 6.88, "beta": 109.08}, "sites": [["C", "4e", 0.0348, 0.0235, 0.1122], ["C", "4e", 0.1619, 0.5206, 0.2989], ["C", "4e", 0.2411, 0.5293, 0.7635], ["C", "4e", 0.4592, 0.2032, 0.2623], ["H", "4e", 0.1143, 0.5649, 0.158], ["H", "4e", 0.1955, 0.6068, 0.785], ["H", "4e", 0.1882, 0.0575, 0.7625], ["H", "4e", 0.2827, 0.0083, 0.4123], ["H", "4e", 0.3212, 0.5506, 0.4036], ["H", "4e", 0.3919, 0.5284, 0.7148], ["H", "4e", 0.3849, 0.2242, 0.7772], ["H", "4e", 0.3795, 0.7117, 0.2677], ["H", "4e", 0.4854, 0.1583, 0.4009], ["O", "4e", 0.0128, 0.2126, 0.537], ["O", "4e", 0.314, 0.1493, 0.0843], ["N", "4e", 0.0529, 0.7026, 0.4338], ["N", "4e", 0.099, 0.1304, 0.099]], "relaxed_in": "r²SCAN+rVV10", "before_relaxation": {"source": "a measured one from the Crystallography Open Database", "space_group": "P2_1/c", "cell": {"a": 6.399, "b": 13.415, "c": 7.288, "beta": 110.1}, "sites": [["C", "4e", 0.0288, 0.0233, 0.1058], ["C", "4e", 0.1692, 0.5208, 0.3213], ["C", "4e", 0.2254, 0.5282, 0.7583], ["C", "4e", 0.4345, 0.2026, 0.275], ["H", "4e", 0.128, 0.5557, 0.197], ["H", "4e", 0.189, 0.5912, 0.775], ["H", "4e", 0.205, 0.0478, 0.806], ["H", "4e", 0.256, 0.0061, 0.384], ["H", "4e", 0.295, 0.5551, 0.409], ["H", "4e", 0.351, 0.5296, 0.72], ["H", "4e", 0.375, 0.237, 0.783], ["H", "4e", 0.42, 0.707, 0.216], ["H", "4e", 0.426, 0.168, 0.387], ["O", "4e", 0.01, 0.2156, 0.5257], ["O", "4e", 0.3068, 0.1488, 0.1002], ["N", "4e", 0.057, 0.7008, 0.4502], ["N", "4e", 0.0922, 0.1296, 0.0968]]}}, "measured": ["Measured at 298 K: a = 6.399 Å, b = 13.415 Å, c = 7.288 Å and β = 110.10° (Acta Crystallographica C, 1998; COD 2008011). The relaxed volume is 9.4% smaller. In the measured cell, the relaxed fractional coordinates put every atom but H within 0.21 Å of its measured place, and every H within 0.53 Å. A measured place of H is often rough, above all where it was found with X-rays, which hardly see H and put it too near the atom that it is bonded to."], "notes_on_the_results": {"notes": ["DFT reaches this structure both by itself and after a learned potential has taken the relaxation's first steps. No distortion of lower symmetry was looked for, except any that an order of spins or orbitals brings, so the crystal may be unstable against one.", "Its volume ends 9% smaller than in the measured structure from which it began. The calculation leaves out thermal and zero-point expansion.", "The strongest bonds, judged by their lengths, form separate C₈H₁₈O₄N₄ groups, and the shortest contact between those is H–O at 2.36 Å. Between atoms other than H it is O–N at 3.13 Å.", "No moments survive from a start with parallel spins.", "The band gap is direct, at the zone-boundary point k = (0.5, 0, 0). Here k is in the reciprocal axes of the conventional cell."]}, "run_times": {"relaxation_and_ground_state": ["The learned potential PET-MAD, first guess at the structure, which DFT may not use (68 atoms): 19 s on 4 vCPUs (Intel Xeon).", "r²SCAN+rVV10 single point, 2 runs (68 atoms, 18 k-points, spin-polarised): 12 s each on 16 vCPUs (AMD EPYC).", "r²SCAN+rVV10 relaxation, 3 runs (68 atoms): from 12 s (90 k-points, 2 steps) to 24 s (18 k-points, 16 steps) on 16 vCPUs (AMD EPYC), summing to 55 s.", "r²SCAN+rVV10 single point with band energies, 3 runs (68 atoms, 18 k-points): from 21 s (bands at 20 k-points) to 28 s (bands at 34 k-points) on 16 vCPUs (Intel Xeon), summing to 71 s.", "Together these used 41 vCPU-minutes."]}}